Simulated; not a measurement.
{"formula": "NiPt6Al2", "space_group": "Fmmm", "property": "Bader charges", "method": {"name": "r²SCAN, with Bader's analysis of the density", "program": "our DFT code", "known_error": "In our tests on over 100 crystals, our DFT code's and VASP's mean charges of an element differed by 0.01 e in the median, and by about 0.3 e at most, in perchlorates, where our DFT code's match a calculation with all the electrons."}, "notes": ["Sites are numbered by element in the order of the structure's list, and are given only where an element's atoms differ by 0.05 e or more.", "A Bader charge is not an oxidation state: in a salt it's usually smaller, and in an alloy it also counts how the atoms share the space.", "Our own script averages the atoms' charges, and gives any maximum of the density on a bond between two like atoms of a non-metal or metalloid to those atoms.", "Electrons between the atoms, as in an electride, count as an atom's unless the density has a maximum there.", "The values leave out spin–orbit coupling.", "The remaining notes are on the crystal's structure and ground state.", "r²SCAN can give a metal moments that are too large, or that the real one lacks, and can choose the wrong order."], "structure": {"cell": {"a": 3.918, "b": 11.129, "c": 11.764}, "sites": [["Ni", "4a", 0, 0, 0], ["Pt", "8h", 0, 0.3413, 0], ["Pt", "16m", 0, 0.1526, 0.1682], ["Al", "8i", 0, 0, 0.3423]], "relaxed_in": "r²SCAN", "starting_structure": "a calculated one from the Alexandria database"}, "values": {"mean_charges_e": {"Ni": 0.26, "Pt": -0.8, "Al": 2.26}, "charges_of_unlike_sites_e": {"Pt1": -0.72, "Pt2": -0.84}, "mean_basin_volumes_Å3": {"Ni": 10.2, "Pt": 18.2, "Al": 4.4}}, "ground_state": {"method": "r²SCAN", "program": "our DFT code", "energy_above_hull_meV_per_atom": 5, "magnetic_order": "antiferromagnetic"}, "run_times": {"this_property": ["Our DFT code, r²SCAN single point with Bader charges (18 atoms, 324 k-points, spin-polarised): 64 s on 16 vCPUs (AMD EPYC)."]}}